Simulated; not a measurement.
{"formula": "Y0.246Ho0.754N", "space_group": "Fm-3m", "property": "random alloy", "of": {"alloy": "Y1-xHoxN", "x": 0.754}, "method": {"name": "r²SCAN on a special quasirandom cell of 130 atoms, at 0 K and without the entropy of mixing; the gap is HSE06's without spin–orbit coupling, self-consistent on one k-point, plus what a dense mesh adds in the end members, and with degenerate band edges averaged", "program": "Our DFT code, and icet 4.0 for the arrangement", "known_error": "In our tests on six semiconductors with 4f electrons in the core, HSE06's gap was narrower than the measured one, mostly an edge of absorption, by 0.35 eV on average and by up to 0.6; in 15 alloys, mostly of tetrahedral semiconductors, its bowing was 0.2 eV off on average."}, "notes": ["Real 4f levels can lie within the gap, and absorb light below it.", "Holding 4f in the core leaves false steps in volume: in our tests on insulators it was about 2% too large with Pr or Nd and 1 to 2% too small with Dy to Tm, against about 0.5% too large with La, Y or Lu. So the end members' difference in size, and the mixing energy that comes from it, can be far off where that difference is small.", "The distances are means over each shared site's 6 nearest atoms.", "Ho is calculated as trivalent, with its 4f electrons held in the core, so their moment and levels are left out. Its PAW file is pslibrary's, regenerated with an added f projector that was set by agreement with VASP."], "caution": "Some of these results are doubtful; see the notes after them.", "values": {"band_gap_eV": 0.95, "band_gap_with_spin_orbit_eV": null, "gap_type": "indirect", "valence_top_at": "Γ", "conduction_bottom_at": "X", "least_direct_gap_eV": 1.41, "bowing_at_this_x_eV": -0.01, "end_members_gaps_in_this_structure_eV": {"YN": 1.1, "HoN": 0.9}, "mixing_energy_meV_per_atom": 0.8, "interaction_parameter_eV_per_shared_site": 0.009, "formation_energy_eV_per_atom": -2.02, "density_g_per_cm3": 9.26, "volume_Å3_per_atom": 14.37, "volume_above_vegards_law_percent": 0.0, "mean_nearest_neighbour_distances_Å": {"Y–N": 2.44, "Ho–N": 2.43}}, "structure": {"cell": {"a": 4.863}, "sites": [[{"Y": 0.246, "Ho": 0.754}, "4a", 0, 0, 0], ["N", "4b", 0.5, 0.5, 0.5]], "relaxed_in": "r²SCAN", "starting_structure": "one between the relaxed YN and HoN, both begun in the structure of YN, which is a measured one from the Crystallography Open Database"}, "ground_state": {"method": "r²SCAN", "program": "our DFT code", "energy_above_hull_meV_per_atom": 1}, "notes_on_the_results": {"notes": ["Those differ slightly, which adds to the error of any difference between the runs, and can by itself fail a check.", "The gap with spin–orbit coupling isn't given, since our DFT code can't add it with the PAW data that hold the 4f electrons of Ho in the core.", "The structure is the supercell's average, in YN's symmetry, and the atoms lie up to 0.02 Å from its sites. A learned potential took the relaxation's first steps, and DFT finished it.", "The formation energy is relative to hcp Y (ferromagnetic in r²SCAN, unlike the real metal; the moments lower that metal by about 40 meV per Y atom), hcp Ho (taken without spin, though weak 5d moments would lower that metal by about 20 meV per atom in r²SCAN with 4f frozen) and N₂ molecules.", "Holding 4f in the core leaves false steps in formation energy from one lanthanide to the next. Gd's and Lu's, with 4f in the valence, are 0.15 and 0.2 too weak on that scale. The steps are smaller in alloys. A frozen 4f shell overstates the lanthanides' contraction. In our r²SCAN tests against measured cells, insulators' volumes were typically 2% too large with Pr or Nd and 1 to 2% too small with Dy to Tm, against 0.5% too large with Y, La or Lu."]}, "run_times": {"this_property": ["Our DFT code, r²SCAN single point, 3 runs (2 atoms): from 4 s (3,456 k-points) to 5 s (7×7×7 k-mesh, spin-polarised) on 4 vCPUs (AMD EPYC), summing to 13 s.", "Our DFT code, r²SCAN relaxation (2 atoms, 9×9×9 k-mesh, 4 steps): 4 s on 4 vCPUs (AMD EPYC).", "Our DFT code, r²SCAN single point with band energies, 2 runs (2 atoms, 9×9×9 k-mesh): 3 s (bands at 146 k-points) and 3 s (bands at 5 k-points) on 4 vCPUs (AMD EPYC).", "The learned potential PET-OMat, first guess at the structure, which DFT may not use (2 atoms): 11 s on 4 vCPUs (AMD EPYC).", "Our DFT code, r²SCAN single point, 5 runs (2 atoms): from 4 s (11×11×11 k-mesh) to 7 s (520 k-points) on 4 vCPUs (AMD EPYC), summing to 28 s.", "Our DFT code, r²SCAN relaxation (2 atoms, 9×9×9 k-mesh, 5 steps): 5 s on 4 vCPUs (AMD EPYC).", "Our DFT code, r²SCAN relaxation (130 atoms, 2×2×2 k-mesh, 4 steps): 2.0 min on 16 vCPUs (AMD EPYC).", "Our DFT code, r²SCAN single point with band energies, 2 runs (2 atoms, 9×9×9 k-mesh): 4 s (bands at 5 k-points) and 5 s (bands at 146 k-points) on 4 vCPUs (AMD EPYC).", "Our DFT code, r²SCAN single point with band energies (130 atoms, 1 k-point, bands at 4 k-points): 41 s on 16 vCPUs (AMD EPYC).", "The learned potential PET-OMat, relaxations of the shaken end members, with the choice of their supercell (130 atoms): 44 s on 4 vCPUs (AMD EPYC).", "Our DFT code, HSE06 single point with band energies, 2 runs (2 atoms, bands at 2 k-points): 6 s (65 k-points) and 9 s (8×8×8 k-mesh) on 16 vCPUs (AMD EPYC).", "Our DFT code, HSE06 single point with band energies, 2 runs (2 atoms, bands at 2 k-points): 9 s (65 k-points) and 15 s (8×8×8 k-mesh) on 16 vCPUs (AMD EPYC).", "icet and the learned potential PET-OMat, search for a special quasirandom structure, and its relaxation to start DFT from (130 atoms): 31 s on 4 vCPUs (AMD EPYC).", "Our DFT code, HSE06 single point with unfolded bands (130 atoms, 1 k-point, bands at 2 k-points): 44 min on 16 vCPUs (AMD EPYC).", "Together these used 13 vCPU-hours.", "Its runs, timed or not, include those on its pure end members."]}}